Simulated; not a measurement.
{"subject": "A step of wet etching: the Si–Si bond of Si(OH)₃–SiH₂CH₃, attacked in water by HF, with 3 further water molecules", "context": "The cluster is a free molecule that stands for one site of carbon-doped silicon, with no lattice to hold it. The etchant is met in dilute HF. Clusters and etchants are crossed systematically, so this needn't be a workable etch, and one step's rate isn't a film's etch rate.", "cluster_smiles": "C[SiH2:2][Si:1](O)(O)O", "etchant_smiles": "[FH:3]", "numbered_atoms": "1 is the centre, 2 leaves it, and 3 or an atom like it attacks. Protons on N, O, S and halogens are free to move, so the names are of the starting forms.", "total_charge": 0, "method": {"search": "A learned potential (OrbMol-v2), with a correction for the solvent that we fitted to DFT, searched at random for the complexes, intermediates and saddles, with protons passing directly or by way of the other molecules. It kept only paths on which the named etchant breaks the named bond, though a water may bind the centre too, and which leave the cluster's other bonds whole. So an attack by another of the molecules, on another bond or on a capping group may be faster. Most of that search ran on a quicker network that we taught to copy the potential, which then refined the lowest. All structures are closed shells, so no path by way of radicals, or of the solid's own electrons and holes, was searched.", "structures_and_vibrations": "B3LYP-D4 in PySCF, in a C-PCM continuum of water with SMD's radii (but at least 2 Å for metals), then converged the lowest candidates, followed each saddle downhill to both its ends by relaxations in short steps, and gave the vibrations, by differences of its forces. Its basis is def2-SVP on H to F, and def2-TZVP on heavier atoms without the main groups' f functions, with diffuse functions on N, chalcogens and halogens. Every structure, vibration and energy here is from DFT or beyond. ", "energies": "Final energies are single points by PySCF, in the def2-TZVPD basis with density fitting, in SMD's continuum of water at 25 °C, with SMD18's radii for Br and I and at least 2 Å for each metal. Elements past Kr have def2's scalar-relativistic core potentials, and there is no other relativity, no spin–orbit coupling and no counterpoise correction. The second continuum is C-PCM, with 1.2 times the van der Waals radii (1.32 Å for H, and at least 2.4 Å for metals) and no surface tensions. The values in a vacuum are on the same structures. There most ions with two or more negative charges don't bind their last electrons, which only the basis holds in. CCSD(T) is a composite estimate of its basis limit in a vacuum, with ωB97M-V's solvation energy added: Hartree–Fock in quadruple zeta, MP2's correlation extrapolated from triple and quadruple zeta (both by PySCF), and Psi4's DLPNO-CCSD(T) less its local MP2 in triple zeta, with its normal cut-offs, but for a tight one on pairs and looser ones on triples. The bases are jun-cc-pV(n+d)Z for H, B to F and Al to Cl, cc-pwCVnZ for the d block, and aug-cc-pwCVnZ less its highest diffuse shell for the heavier p block, with core potentials from Cu on. The d block's outer cores and the heavier p block's d shells are correlated, and other cores are frozen. On 14 small reactions of ours, the local approximation was 0.014 eV (0.6% of their mean size) from canonical CCSD(T) on average, and at most 0.04 eV (3%), and bound every complex a little too weakly.", "charges_and_bond_orders": "Charges, Wiberg's bond orders (both in intrinsic atomic orbitals) and frontier levels are ωB97M-V's in SMD. Atoms are numbered by their lines in that point's own structure, and angles are in degrees.", "free_energies": "A free energy adds to each method's energy the zero-point and thermal terms of a rigid rotor and harmonic oscillator, with Grimme's free-rotor entropy for soft modes, at 1 mol/L. Each state is the lowest arrangement that was found for it, with no symmetry number or entropy of conformers, so values are for one bond. Changes of conformer and of hydrogen bonds, the moves of protons away from an intermediate's centre or within the reactants' and products' complexes, and a metal's uptake of water are all taken to be fast.", "barriers_and_rates": "The barrier is the largest rise in free energy along the path, from the separate reactants, their complex, or any intermediate that is reached before that rise's top. B3LYP-D4, with estimated thermal terms, judges which minima off the path are so reached. But where such a minimum seemed deep enough to raise the barrier, and its way in lay within about 30 kJ/mol of that top, ωB97M-V at 25 °C settles it for all methods. Every method's barrier is along the path that is lowest by ωB97M-V, which needn't be its own lowest. Rates are Eyring's, with no tunnelling or recrossing. The continuum is that of pure water at 25 °C at every temperature, which is a rough stand-in for a hot or concentrated bath, and its own entropy is counted in the energy. Bringing molecules together costs a gas's entropy here, so a barrier from the separate reactants probably grows too fast with temperature, by roughly 15 kJ/mol in 100 K, and these rates give no reliable activation energy."}, "known_errors": "These calculations missed their check against measurements, in every method. On 31 measured rates of molecules in water, ωB97M-V's barriers are 13 kJ/mol (17%) off on average, which is over a hundredfold in rate. It orders 49 of 53 clearly different pairs of molecules' rates rightly, but its differences are about as far off as the measured ones are large. Against 19 etch rates of Si, Ge and their compounds, each taken as one site's barrier, it's 27 kJ/mol (30%) off, and orders only 16 of 21 clear pairs rightly, so it doesn't predict selectivities. Its 22 activation energies are 30 kJ/mol (51%) too low on average. No molecule tested an oxidation, fluoride's attack on Si, or any bond of Si or Ge but Si–O, and nothing tested HfO₂, ZrO₂, a low-k film or any III–V compound but AlN. For Si–Si and Si–H bonds, ωB97M-V's barriers are 4 kJ/mol (5%) off on average against five etch rates of silicon, in baths with no oxidant. In our own tests, three new searches in place of the one, with an earlier and less thorough way of following them up, moved 102 barriers by 4 kJ/mol (6%) on average, 13 of them by over 10, and by at most 26. Converging and vibrating the structures again in a triple-zeta basis on every atom moved 21 smaller cases' barriers by 1.2 kJ/mol (1.4%) on average, and by at most 4. The forces leave out the grid's response. Adding it, on a finer grid, moved 34 structures' free energies by 0.3 kJ/mol on average (0.4% of a typical barrier), and by at most 3.", "separate_reactants": {"about": "The zero of every level is the cluster alone at 1 mol/L, and the etchant together with its waters at 1 mol/L, each in the continuum.", "cluster": {"centre": "Si3", "centre's_charge": 1.54, "centre's_neighbours": [{"atoms": "Si3–Si2", "group": "SiH₂(C), which leaves", "length_ang": 2.34, "bond_order": 0.89, "charge": 0.54}, {"atoms": "Si3–O4", "group": "OH", "length_ang": 1.653, "bond_order": 0.73, "charge": -0.92, "hydrogen_bonds_accepted": 0, "angle_from_the_leaving_atom": 113}, {"atoms": "Si3–O5", "group": "OH", "length_ang": 1.651, "bond_order": 0.76, "charge": -0.91, "hydrogen_bonds_accepted": 0, "angle_from_the_leaving_atom": 107}, {"atoms": "Si3–O6", "group": "OH", "length_ang": 1.653, "bond_order": 0.73, "charge": -0.92, "hydrogen_bonds_accepted": 0, "angle_from_the_leaving_atom": 114}], "highest_filled_eV": -9.829, "lowest_empty_eV": 0.743}, "etchant_with_its_waters": {"molecules": "HF + 3 H₂O", "highest_filled_eV": -11.694}}, "mechanism": "associative: the centre takes a new group, and the bond breaks afterwards", "lowest_path_found": [{"point": "the reactants' complex", "molecules": "Si₂CH₈O₃ + HF + 3 H₂O", "free_energy_at_25_C_kJ_per_mol": {"ωB97M-V": 21.9, "PBE0-D3(BJ)": 14.1, "r²SCAN-D4": 12.6, "LC-ωPBE-D3(BJ)": 20.0, "CCSD(T)": 25.5, "ωB97M-V in C-PCM": 20.0}, "energy_without_thermal_terms_by_ωB97M-V_kJ_per_mol": -30.6, "centre": "Si3", "centre's_charge": 1.52, "centre's_neighbours": [{"atoms": "Si3–Si2", "group": "SiH₂(C), which leaves", "length_ang": 2.34, "bond_order": 0.9, "charge": 0.56}, {"atoms": "Si3–O4", "group": "OH", "length_ang": 1.629, "bond_order": 0.81, "charge": -0.93, "hydrogen_bonds_accepted": 0, "angle_from_the_leaving_atom": 109}, {"atoms": "Si3–O5", "group": "OH", "length_ang": 1.667, "bond_order": 0.7, "charge": -0.88, "hydrogen_bonds_accepted": 1, "angle_from_the_leaving_atom": 112}, {"atoms": "Si3–O6", "group": "OH", "length_ang": 1.662, "bond_order": 0.7, "charge": -0.88, "hydrogen_bonds_accepted": 1, "angle_from_the_leaving_atom": 113}]}, {"point": "saddle 1", "what": "Between the two ends of its descents, Si3–F7 forms.", "unstable_mode_per_cm": "117i", "that_mode_mostly_changes": ["Si3–F7"], "free_energy_at_25_C_kJ_per_mol": {"ωB97M-V": 55.9, "PBE0-D3(BJ)": 60.0, "r²SCAN-D4": 53.4, "LC-ωPBE-D3(BJ)": 60.2, "CCSD(T)": 64.8, "ωB97M-V in C-PCM": 67.7}, "energy_without_thermal_terms_by_ωB97M-V_kJ_per_mol": -6.0, "centre": "Si3", "centre's_charge": 1.52, "centre's_neighbours": [{"atoms": "Si3–Si2", "group": "SiH₂(C), which leaves", "length_ang": 2.335, "bond_order": 0.89, "charge": 0.55}, {"atoms": "Si3–O4", "group": "OH", "length_ang": 1.708, "bond_order": 0.66, "charge": -0.95, "hydrogen_bonds_accepted": 0, "angle_from_the_leaving_atom": 99}, {"atoms": "Si3–O5", "group": "OH", "length_ang": 1.673, "bond_order": 0.72, "charge": -0.92, "hydrogen_bonds_accepted": 0, "angle_from_the_leaving_atom": 123}, {"atoms": "Si3–O6", "group": "OH", "length_ang": 1.695, "bond_order": 0.66, "charge": -0.88, "hydrogen_bonds_accepted": 1, "angle_from_the_leaving_atom": 117}, {"atoms": "Si3–F7", "group": "F", "length_ang": 2.096, "bond_order": 0.24, "charge": -0.64, "hydrogen_bonds_accepted": 1, "angle_from_the_leaving_atom": 80}]}, {"point": "intermediate 1", "what": "an adduct", "molecules": "Si₂CH₈O₃F⁻ + H₃O⁺ + 2 H₂O", "free_energy_at_25_C_kJ_per_mol": {"ωB97M-V": 53.0, "PBE0-D3(BJ)": 53.1, "r²SCAN-D4": 44.2, "LC-ωPBE-D3(BJ)": 56.7, "CCSD(T)": 60.8, "ωB97M-V in C-PCM": 56.6}, "energy_without_thermal_terms_by_ωB97M-V_kJ_per_mol": -20.4, "centre": "Si3", "centre's_charge": 1.54, "centre's_neighbours": [{"atoms": "Si3–Si2", "group": "SiH₂(C), which leaves", "length_ang": 2.351, "bond_order": 0.88, "charge": 0.52}, {"atoms": "Si3–O4", "group": "OH", "length_ang": 1.715, "bond_order": 0.64, "charge": -0.85, "hydrogen_bonds_accepted": 1, "angle_from_the_leaving_atom": 123}, {"atoms": "Si3–O5", "group": "OH", "length_ang": 1.766, "bond_order": 0.55, "charge": -0.9, "hydrogen_bonds_accepted": 1, "angle_from_the_leaving_atom": 97}, {"atoms": "Si3–O6", "group": "OH", "length_ang": 1.704, "bond_order": 0.66, "charge": -0.88, "hydrogen_bonds_accepted": 1, "angle_from_the_leaving_atom": 121}, {"atoms": "Si3–F7", "group": "F", "length_ang": 1.787, "bond_order": 0.43, "charge": -0.67, "hydrogen_bonds_accepted": 0, "angle_from_the_leaving_atom": 87}]}, {"point": "saddle 2", "what": "Between the two ends of its descents, Si3–Si2 breaks, H17 moves from O5 to Si2, H19 moves from O9 to O10 and H25 moves from O10 to O5.", "unstable_mode_per_cm": "111i", "that_mode_mostly_changes": ["Si2–H17", "Si2–Si3"], "free_energy_at_25_C_kJ_per_mol": {"ωB97M-V": 102.5, "PBE0-D3(BJ)": 103.0, "r²SCAN-D4": 97.0, "LC-ωPBE-D3(BJ)": 121.5, "CCSD(T)": 112.5, "ωB97M-V in C-PCM": 111.0}, "energy_without_thermal_terms_by_ωB97M-V_kJ_per_mol": 48.2, "centre": "Si3", "centre's_charge": 1.95, "centre's_neighbours": [{"atoms": "Si3–Si2", "group": "SiH₂(C), which leaves", "length_ang": 3.378, "bond_order": 0.14, "charge": -0.02}, {"atoms": "Si3–O4", "group": "OH", "length_ang": 1.632, "bond_order": 0.76, "charge": -0.9, "hydrogen_bonds_accepted": 0, "angle_from_the_leaving_atom": 81}, {"atoms": "Si3–O5", "group": "OH", "length_ang": 1.642, "bond_order": 0.72, "charge": -0.89, "hydrogen_bonds_accepted": 1, "angle_from_the_leaving_atom": 74}, {"atoms": "Si3–O6", "group": "OH", "length_ang": 1.644, "bond_order": 0.72, "charge": -0.87, "hydrogen_bonds_accepted": 1, "angle_from_the_leaving_atom": 80}, {"atoms": "Si3–F7", "group": "F", "length_ang": 1.613, "bond_order": 0.61, "charge": -0.59, "hydrogen_bonds_accepted": 0, "angle_from_the_leaving_atom": 176}], "other_changing_bonds": [{"atoms": "Si2–H17", "length_ang": 2.484, "bond_order": 0.11}, {"atoms": "O9–H19", "length_ang": 1.058, "bond_order": 0.59}, {"atoms": "O10–H19", "length_ang": 1.446, "bond_order": 0.24}]}, {"point": "the products' complex", "molecules": "SiH₃O₃F + SiCH₆ + 3 H₂O", "free_energy_at_25_C_kJ_per_mol": {"ωB97M-V": -119.4, "PBE0-D3(BJ)": -99.2, "r²SCAN-D4": -113.6, "LC-ωPBE-D3(BJ)": -104.5, "CCSD(T)": -118.2, "ωB97M-V in C-PCM": -116.9}, "energy_without_thermal_terms_by_ωB97M-V_kJ_per_mol": -167.5, "centre": "Si3", "centre's_charge": 2.0, "centre's_neighbours": [{"atoms": "Si3–Si2", "group": "SiH₃(C), which leaves", "length_ang": 4.188, "bond_order": 0, "charge": 0.8}, {"atoms": "Si3–O4", "group": "OH", "length_ang": 1.609, "bond_order": 0.81, "charge": -0.94, "hydrogen_bonds_accepted": 0}, {"atoms": "Si3–O5", "group": "OH", "length_ang": 1.629, "bond_order": 0.76, "charge": -0.91, "hydrogen_bonds_accepted": 0}, {"atoms": "Si3–O6", "group": "OH", "length_ang": 1.622, "bond_order": 0.76, "charge": -0.91, "hydrogen_bonds_accepted": 1}, {"atoms": "Si3–F7", "group": "F", "length_ang": 1.614, "bond_order": 0.61, "charge": -0.59, "hydrogen_bonds_accepted": 0}]}], "barrier": {"at_25_C_kJ_per_mol": {"ωB97M-V": 102.5, "PBE0-D3(BJ)": 103.0, "r²SCAN-D4": 97.0, "LC-ωPBE-D3(BJ)": 121.5, "CCSD(T)": 112.5, "ωB97M-V in C-PCM": 111.0}, "range_over_the_methods_kJ_per_mol": 24.5, "that_range_as_percent_of_ωB97M-V's_barrier": 24, "by_ωB97M-V_it_runs": "from the separate reactants to saddle 2", "its_parts_by_ωB97M-V_kJ_per_mol": {"energy_in_a_vacuum": 84.2, "the_continuum": -36.0, "zero_point_energy": 4.2, "thermal_enthalpy": -1.1, "minus_T_times_entropy": 51.1}, "the_same_rise_by_the_structures'_B3LYP-D4_kJ_per_mol": 123.4}, "rates": [{"celsius": 25, "barrier_by_ωB97M-V_kJ_per_mol": 102.5, "log10_of_the_rate_per_second_with_1_mol_per_L_of_etchant": {"ωB97M-V": -5.2, "PBE0-D3(BJ)": -5.3, "r²SCAN-D4": -4.2, "LC-ωPBE-D3(BJ)": -8.5, "CCSD(T)": -6.9, "ωB97M-V in C-PCM": -6.6}, "log10_of_the_dilute_rate_constant_from_the_separate_reactants_by_ωB97M-V_L_per_mol_s": -5.2}, {"celsius": 80, "barrier_by_ωB97M-V_kJ_per_mol": 112.8, "log10_of_the_rate_per_second_with_1_mol_per_L_of_etchant": {"ωB97M-V": -3.8, "PBE0-D3(BJ)": -3.9, "r²SCAN-D4": -3.0, "LC-ωPBE-D3(BJ)": -6.6, "CCSD(T)": -5.3, "ωB97M-V in C-PCM": -5.1}}], "another_path": {"mechanism": "associative: the centre takes a new group, and the bond breaks afterwards", "points": ["the reactants' complex", {"point": "saddle 3", "what": "Between the two ends of its descents, Si3–F7 forms and H22 moves from O9 to O6.", "unstable_mode_per_cm": "93i", "that_mode_mostly_changes": ["Si3–F7"], "free_energy_at_25_C_kJ_per_mol": {"ωB97M-V": 91.2, "PBE0-D3(BJ)": 89.9, "r²SCAN-D4": 83.6, "LC-ωPBE-D3(BJ)": 93.1, "CCSD(T)": 102.5, "ωB97M-V in C-PCM": 97.1}, "energy_without_thermal_terms_by_ωB97M-V_kJ_per_mol": 21.3, "centre": "Si3", "centre's_charge": 1.51, "centre's_neighbours": [{"atoms": "Si3–Si2", "group": "SiH₂(C), which leaves", "length_ang": 2.338, "bond_order": 0.9, "charge": 0.57}, {"atoms": "Si3–O4", "group": "OH", "length_ang": 1.664, "bond_order": 0.71, "charge": -0.89, "hydrogen_bonds_accepted": 1, "angle_from_the_leaving_atom": 116}, {"atoms": "Si3–O5", "group": "OH", "length_ang": 1.67, "bond_order": 0.7, "charge": -0.9, "hydrogen_bonds_accepted": 1, "angle_from_the_leaving_atom": 113}, {"atoms": "Si3–O6", "group": "OH", "length_ang": 1.682, "bond_order": 0.69, "charge": -0.86, "hydrogen_bonds_accepted": 1, "angle_from_the_leaving_atom": 111}, {"atoms": "Si3–F7", "group": "F", "length_ang": 2.538, "bond_order": 0.1, "charge": -0.81, "hydrogen_bonds_accepted": 0, "angle_from_the_leaving_atom": 81}]}, {"point": "intermediate 2", "what": "an adduct", "molecules": "Si₂CH₉O₃F + 3 H₂O", "free_energy_at_25_C_kJ_per_mol": {"ωB97M-V": 20.3, "PBE0-D3(BJ)": 25.8, "r²SCAN-D4": 21.4, "LC-ωPBE-D3(BJ)": 24.1, "CCSD(T)": 24.4, "ωB97M-V in C-PCM": 25.5}, "energy_without_thermal_terms_by_ωB97M-V_kJ_per_mol": -45.3, "centre": "Si3", "centre's_charge": 1.55, "centre's_neighbours": [{"atoms": "Si3–Si2", "group": "SiH₂(C), which leaves", "length_ang": 2.348, "bond_order": 0.88, "charge": 0.51}, {"atoms": "Si3–O4", "group": "OH₂", "length_ang": 1.946, "bond_order": 0.36, "charge": -0.73, "hydrogen_bonds_accepted": 0, "angle_from_the_leaving_atom": 92}, {"atoms": "Si3–O5", "group": "OH", "length_ang": 1.688, "bond_order": 0.68, "charge": -0.88, "hydrogen_bonds_accepted": 1, "angle_from_the_leaving_atom": 119}, {"atoms": "Si3–O6", "group": "OH", "length_ang": 1.673, "bond_order": 0.72, "charge": -0.92, "hydrogen_bonds_accepted": 0, "angle_from_the_leaving_atom": 121}, {"atoms": "Si3–F7", "group": "F", "length_ang": 1.727, "bond_order": 0.49, "charge": -0.65, "hydrogen_bonds_accepted": 0, "angle_from_the_leaving_atom": 93}]}, {"point": "saddle 4", "what": "Between the two ends of its descents, Si3–Si2 breaks, H16 moves from O4 to Si2 and H17 moves from O5 to O8.", "unstable_mode_per_cm": "162i", "that_mode_mostly_changes": ["Si2–Si3", "Si2–H16"], "free_energy_at_25_C_kJ_per_mol": {"ωB97M-V": 117.4, "PBE0-D3(BJ)": 117.5, "r²SCAN-D4": 112.4, "LC-ωPBE-D3(BJ)": 135.9, "CCSD(T)": 129.1, "ωB97M-V in C-PCM": 129.4}, "energy_without_thermal_terms_by_ωB97M-V_kJ_per_mol": 55.6, "centre": "Si3", "centre's_charge": 1.91, "centre's_neighbours": [{"atoms": "Si3–Si2", "group": "SiH₂(C), which leaves", "length_ang": 3.194, "bond_order": 0.23, "charge": 0.01}, {"atoms": "Si3–O4", "group": "OH", "length_ang": 1.638, "bond_order": 0.77, "charge": -0.91, "hydrogen_bonds_accepted": 0, "angle_from_the_leaving_atom": 82}, {"atoms": "Si3–O5", "group": "OH", "length_ang": 1.647, "bond_order": 0.71, "charge": -0.88, "hydrogen_bonds_accepted": 1, "angle_from_the_leaving_atom": 81}, {"atoms": "Si3–O6", "group": "OH", "length_ang": 1.655, "bond_order": 0.72, "charge": -0.88, "hydrogen_bonds_accepted": 1, "angle_from_the_leaving_atom": 80}, {"atoms": "Si3–F7", "group": "F", "length_ang": 1.631, "bond_order": 0.58, "charge": -0.61, "hydrogen_bonds_accepted": 0, "angle_from_the_leaving_atom": 177}], "other_changing_bonds": [{"atoms": "Si2–H16", "length_ang": 2.707, "bond_order": 0.05}, {"atoms": "O5–H17", "length_ang": 1.524, "bond_order": 0.18}, {"atoms": "O8–H17", "length_ang": 1.031, "bond_order": 0.64}]}, "the products' complex"], "barrier_at_25_C_kJ_per_mol": {"ωB97M-V": 117.4, "PBE0-D3(BJ)": 117.5, "r²SCAN-D4": 112.4, "LC-ωPBE-D3(BJ)": 135.9, "CCSD(T)": 129.1, "ωB97M-V in C-PCM": 129.4}}, "net_reaction": {"about": "That bond's reaction with the neutral reagent, between separate molecules in the continuum with no explicit water, each at 1 mol/L but for water, which is pure. Against eight measured equilibria, ωB97M-V's net reactions are 28 kJ/mol (109%) too favourable for the four in which HF replaces a borate's OH, and 6 (47%) off on average for the rest. Against the NBS tables (Wagman et al., J. Phys. Chem. Ref. Data 11, Suppl. 2, 1982), ωB97M-V in SMD hydrates a lone HF 14 kJ/mol (43%) too weakly, and a water 4 kJ/mol (16%) too strongly, which by itself makes the side with HF too high.", "smiles": "C[SiH2][Si](O)(O)O + F >> C[SiH3] + O[Si](O)(O)F", "free_energy_at_25_C_kJ_per_mol": {"ωB97M-V": -167.3, "PBE0-D3(BJ)": -146.3, "r²SCAN-D4": -164.8, "LC-ωPBE-D3(BJ)": -151.9, "CCSD(T)": -164.8, "ωB97M-V in C-PCM": -169.3}, "energy_without_thermal_terms_by_ωB97M-V_kJ_per_mol": -157.2}, "other_saddles_or_held_points": {"about": "These are the structures' own B3LYP-D4 energies, with no thermal terms, above the reactants' complex. None is on the paths above.", "list": [{"between": ["intermediate 2", "intermediate 1"], "is_a_saddle": true, "energy_kJ_per_mol": 53.5, "changing_bonds_ang": ["O–H 1.28", "O–H 1.15"]}, {"between": ["the reactants' complex", "an adduct"], "is_a_saddle": true, "energy_kJ_per_mol": 89.7, "changing_bonds_ang": ["Si–O 1.93", "O–H 1.20", "O–H 1.60", "O–H 1.22"]}, {"between": ["an adduct", "an adduct"], "is_a_saddle": true, "energy_kJ_per_mol": 90.4, "changing_bonds_ang": ["O–H 1.18", "O–H 1.24"]}]}, "starts_in_the_search": 7837, "series": ["Si(OH)₃ bound to a substituted Si, in which what changes is the group that leaves", "Si(OH)₃–SiH₂CH₃ with each etchant"], "structures_ang": {"the separate cluster": ["C 0.314 -1.525 1.645", "Si -0.844 -0.258 0.890", "Si 0.134 0.733 -0.991", "O 1.573 1.481 -0.668", "O -0.979 1.790 -1.598", "O 0.635 -0.350 -2.135", "H 0.540 -2.321 0.917", "H 1.263 -1.050 1.941", "H -0.136 -1.988 2.538", "H -2.131 -0.890 0.486", "H -1.168 0.814 1.872", "H 1.580 2.187 -0.004", "H -0.757 2.326 -2.376", "H -0.025 -0.948 -2.517"], "the reactants' complex": ["C -3.364 -0.193 2.370", "Si -2.506 -1.417 1.238", "Si -0.595 -0.469 0.276", "O 0.491 -0.161 1.452", "O -0.950 0.901 -0.606", "O 0.148 -1.461 -0.830", "F 2.515 1.452 1.091", "O 3.045 1.135 -1.175", "O 0.853 1.897 -2.464", "O 2.834 -1.497 -1.456", "H -3.652 0.712 1.812", "H -4.273 -0.634 2.810", "H -2.692 0.108 3.190", "H -3.413 -1.849 0.138", "H -2.102 -2.641 1.985", "H 1.260 0.455 1.314", "H -1.450 1.613 -0.176", "H -0.355 -1.757 -1.605", "H 0.155 1.601 -1.834", "H 2.789 1.314 -0.012", "H 3.048 0.140 -1.306", "H 0.746 2.858 -2.532", "H 1.887 -1.570 -1.195", "H 3.324 -1.999 -0.786", "H 2.255 1.466 -1.698"], "saddle 1": ["C 1.748 1.019 0.267", "Si 0.769 0.773 1.853", "Si -0.579 -1.131 1.754", "O 0.239 -2.089 2.908", "O -2.092 -1.218 2.463", "O -0.396 -2.128 0.396", "F -1.603 0.093 0.395", "O 0.465 -1.445 -2.092", "O -1.227 0.475 -1.967", "O -0.208 2.847 -2.339", "H 1.074 1.084 -0.600", "H 2.350 1.940 0.312", "H 2.429 0.168 0.104", "H -0.067 1.978 2.125", "H 1.734 0.686 2.991", "H -0.212 -2.899 3.193", "H -2.766 -0.745 1.952", "H 0.065 -2.952 0.614", "H -1.411 0.352 -0.936", "H 0.229 -2.166 -2.696", "H 0.196 -1.756 -1.188", "H -0.804 1.384 -2.118", "H -0.531 -0.247 -2.169", "H -0.081 3.060 -3.278", "H 0.677 2.916 -1.945"], "intermediate 1": ["C -3.379 0.922 0.936", "Si -2.465 1.306 -0.663", "Si -0.218 0.614 -0.716", "O 0.294 -0.837 -1.472", "O -0.244 -0.269 0.813", "O 1.037 1.626 -0.164", "F -0.119 1.405 -2.315", "O 3.349 0.266 0.418", "O 0.953 -2.476 1.649", "O 2.354 -1.947 -0.404", "H -2.874 1.397 1.793", "H -3.399 -0.165 1.116", "H -4.419 1.286 0.906", "H -2.547 2.776 -0.926", "H -3.193 0.663 -1.801", "H 0.383 -0.736 -2.432", "H -0.501 0.278 1.568", "H 1.274 2.307 -0.812", "H 4.066 0.641 -0.117", "H 1.892 -2.308 0.446", "H 2.555 0.835 0.238", "H 0.406 -1.674 1.396", "H 0.363 -3.241 1.559", "H 2.871 -1.112 -0.092", "H 1.560 -1.556 -0.925"], "saddle 2": ["C 1.928 2.800 -0.959", "Si 0.226 2.445 -1.805", "Si -1.233 0.515 0.552", "O -2.100 1.880 0.768", "O -1.449 -0.278 -0.869", "O 0.305 0.545 1.133", "F -1.915 -0.487 1.615", "O 1.329 -1.787 2.161", "O -0.288 -3.527 1.353", "O -0.964 -2.952 -0.988", "H 1.774 3.144 0.080", "H 2.531 1.876 -0.906", "H 2.539 3.564 -1.469", "H -0.351 3.853 -1.923", "H 0.639 2.276 -3.263", "H -1.924 2.570 0.105", "H -1.036 0.320 -1.552", "H 0.952 1.077 0.642", "H -0.602 -3.288 0.372", "H 1.046 -0.913 1.798", "H 2.220 -1.944 1.809", "H -1.068 -3.492 1.935", "H 0.395 -2.796 1.687", "H -1.774 -3.414 -1.258", "H -1.179 -1.986 -1.019"], "the products' complex": ["C 0.563 -2.051 1.865", "Si 1.893 -1.341 0.760", "Si -1.620 -0.093 -1.149", "O -0.749 -0.219 -2.495", "O -2.129 -1.548 -0.621", "O -0.831 0.785 -0.036", "F -3.019 0.642 -1.476", "O 1.049 1.603 -3.152", "O 1.291 2.460 -0.574", "O -1.692 0.996 2.454", "H -0.361 -1.458 1.794", "H 0.893 -2.055 2.916", "H 0.331 -3.087 1.571", "H 3.144 -2.142 0.868", "H 1.474 -1.355 -0.665", "H -0.088 0.487 -2.768", "H -1.477 -2.217 -0.364", "H 0.552 1.872 -0.296", "H -2.629 1.242 2.516", "H 1.228 2.006 -2.264", "H 0.687 2.323 -3.692", "H 2.075 2.093 -0.136", "H 2.224 0.060 1.132", "H -1.631 0.141 2.911", "H -1.178 0.855 0.901"], "saddle 3": ["C -1.790 -3.285 0.837", "Si -0.834 -2.673 -0.655", "Si 0.005 -0.518 -0.313", "O 1.620 -0.300 -0.651", "O -0.398 0.125 1.174", "O -0.659 0.579 -1.402", "F 1.358 -1.734 1.455", "O 2.589 2.209 -1.196", "O 0.192 3.041 -1.006", "O -0.281 2.846 1.490", "H -2.198 -4.293 0.654", "H -2.631 -2.607 1.056", "H -1.139 -3.325 1.722", "H -1.729 -2.656 -1.849", "H 0.297 -3.583 -0.985", "H 2.078 -0.813 0.056", "H 0.122 -0.409 1.818", "H -1.587 0.468 -1.660", "H 1.204 2.833 -1.082", "H 3.181 2.507 -0.487", "H 2.362 1.269 -0.978", "H -0.238 2.170 -1.281", "H -0.013 3.094 0.008", "H -0.374 1.859 1.493", "H -1.138 3.194 1.782"], "intermediate 2": ["C 1.275 -1.947 -0.699", "Si 0.278 -1.609 0.857", "Si -1.465 -0.056 0.601", "O -0.503 0.912 -0.786", "O -1.384 1.399 1.452", "O -2.631 -0.243 -0.584", "F -2.440 -0.792 1.821", "O 1.059 2.439 2.258", "O 1.923 1.789 -0.229", "O -0.419 -0.143 -3.227", "H 0.622 -2.335 -1.498", "H 1.756 -1.028 -1.066", "H 2.060 -2.695 -0.505", "H -0.275 -2.896 1.371", "H 1.190 -1.099 1.925", "H 0.430 1.237 -0.594", "H -1.874 1.360 2.288", "H -3.399 -0.751 -0.286", "H 1.392 1.877 2.975", "H 0.173 2.069 2.034", "H -0.490 0.491 -1.693", "H 1.773 2.030 0.721", "H 2.552 1.051 -0.213", "H -0.381 -1.112 -3.186", "H -1.222 0.051 -3.736"], "saddle 4": ["C 2.222 0.349 -0.315", "Si 1.022 1.832 -0.599", "Si -1.658 0.683 0.704", "O -2.265 2.110 0.174", "O -1.397 -0.502 -0.410", "O -0.651 0.620 2.016", "F -2.986 0.083 1.437", "O -0.244 -2.676 0.259", "O 0.591 -1.865 2.459", "O -0.825 0.029 -2.919", "H 3.158 0.400 -0.896", "H 2.492 0.286 0.754", "H 1.715 -0.597 -0.572", "H 1.950 3.029 -0.422", "H 0.969 1.877 -2.132", "H -1.538 2.628 -0.224", "H -0.750 -1.837 -0.063", "H 0.158 1.139 1.861", "H -1.192 -0.275 -1.369", "H -0.894 -3.392 0.384", "H 0.155 -2.411 1.211", "H 0.185 -0.966 2.451", "H 1.551 -1.715 2.450", "H -0.179 0.761 -2.853", "H -1.587 0.410 -3.385"]}, "run_times": ["search by a learned potential (OrbMol-v2) plus a model of solvation (25 atoms): 862 s on 32 vCPUs (AMD EPYC).", "convergence of saddles, with the descents to their ends, by B3LYP-D4 in C-PCM water, in PySCF, 14 runs (25 atoms): 99 to 1,454 s each on 8 vCPUs (AMD EPYC, Intel Xeon).", "relaxation of the lowest candidates by B3LYP-D4 in C-PCM water, in PySCF, 4 runs (25 atoms): 310 to 520 s each on 8 vCPUs (AMD EPYC, Intel Xeon).", "vibrations by B3LYP-D4 in C-PCM water, in PySCF, 8 runs (25 atoms): 495 to 823 s each on 16 vCPUs (AMD EPYC, Intel Xeon).", "def2-TZVPD single points in PySCF, in four functionals in SMD water, and in ωB97M-V also in C-PCM and a vacuum, 15 runs (2 to 25 atoms): 11 to 1,093 s each on 4 vCPUs (AMD EPYC).", "search by a learned potential (OrbMol-v2) plus a model of solvation, 2 runs (11 to 14 atoms): 65 to 238 s each on 16 vCPUs (AMD EPYC).", "relaxation of the lowest candidates by B3LYP-D4 in C-PCM water, in PySCF, 5 runs (2 to 14 atoms): 12 to 173 s each on 4 vCPUs (AMD EPYC, Intel Xeon).", "vibrations by B3LYP-D4 in C-PCM water, in PySCF, 5 runs (2 to 14 atoms): 7 to 298 s each on 4 vCPUs (AMD EPYC, Intel Xeon).", "search by a learned potential (OrbMol-v2) plus a model of solvation, 3 runs (2 to 8 atoms): 11 to 142 s each on 4 vCPUs (AMD EPYC, Intel Xeon)."]}